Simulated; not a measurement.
{"formula": "Ag2CdGeTeSe3", "space_group": "Cm", "property": "self-trapping of a carrier as a small polaron", "of": {"carrier": "hole"}, "method": {"name": "r²SCAN+rVV10 supercell at one k-point, searched from several distortions in PBEsol, with the carrier's self-interaction avoided by taking its energy from an orbital of the distorted, neutral cell and its forces from a run with a twentieth of it", "program": "VASP 6.6.1, with our DFT code for the permittivities", "known_error": "In 34 cases in oxides and halides, of which only three were free holes, it agreed with measurement on whether a carrier traps itself."}, "notes": ["A starting distortion around a single atom was calculated for Ag, Se and Te, and for no other element.", "Only a few of the crystal's bonds and sites were distorted, so a trap elsewhere isn't ruled out.", "The values leave out spin–orbit coupling.", "The remaining notes are on the crystal's structure and ground state.", "r²SCAN+rVV10 puts Cu's and Ag's filled d levels too high, so such a compound's gap is typically 0.6 to 1.1 eV too narrow, and can close."], "structure": {"cell": {"a": 8.529, "b": 8.358, "c": 7.38, "beta": 124.12}, "sites": [["Ag", "4b", 0, 0.2287, 0], ["Cd", "2a", 0.4705, 0, 0.4801], ["Ge", "2a", 0.9653, 0, 0.4816], ["Te", "2a", 0.3313, 0, 0.7476], ["Se", "2a", 0.8499, 0, 0.7087], ["Se", "4b", 0.3644, 0.2721, 0.2451]], "relaxed_in": "r²SCAN+rVV10", "starting_structure": "a calculated one from the Open Quantum Materials Database"}, "values": {"trapping_energy_eV": 0.0}, "ground_state": {"method": "r²SCAN+rVV10", "program": "our DFT code", "energy_above_hull_meV_per_atom": 40, "magnetic_order": "none"}, "notes_on_the_results": {"notes": ["The supercell has 48 atoms, and its images lie 11.2 Å apart. In that cell, at one mean-value k-point, away from Γ, VASP relaxed seven starting distortions with PBEsol, in which none bound the hole, and then the likeliest of them with r²SCAN+rVV10. In r²SCAN+rVV10, at that k-point, the undistorted cell's highest filled orbital is 34% on Ag, 33% on Se and 30% on Te, counting only what lies within spheres about the atoms.", "No self-trapped hole was found. From the likeliest starting structure it spread too far to count as localised in both functionals, even when the forces that it exerts on the atoms were artificially increased. So the trapping energy is given as 0. A large polaron, wider than the cell, isn't ruled out."]}, "run_times": {"this_property": ["Our DFT code, r²SCAN single point, 2 runs (8 atoms): 15 s (45 k-points) and 33 s (180 k-points) on 4 vCPUs (Intel Xeon).", "Our DFT code, r²SCAN single point with band energies (8 atoms, 96 k-points, bands at 194 k-points): 19 s on 16 vCPUs (AMD EPYC).", "Our DFT code, r²SCAN single point with band energies, 2 runs (8 atoms, 96 k-points, bands at 5 k-points): 17 to 19 s each on 4 vCPUs (Intel Xeon).", "Our DFT code, r²SCAN DFPT permittivity and Born charges with their ground state (8 atoms, 36 k-points): 2.0 min on 16 vCPUs (AMD EPYC).", "Our DFT code, r²SCAN DFPT Γ-point phonons with their ground state (8 atoms, 36 k-points): 11 min on 16 vCPUs (AMD EPYC).", "pydefect, finite-size charge corrections: 3 s on 4 vCPUs (AMD EPYC)."]}}